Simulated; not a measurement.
{"fragment": "Nb(N(CH3)2)", "formula": "NbC2H6N", "face": "NbSi₂(10-12)", "about": "Part of a network of reactions for the thermal atomic layer deposition of NbSi2 on itself. The slab was cut from the crystal at rev-vdW-DF2's lattice (a = 4.810, c = 6.607 Å), and is 7.6 Å thick, with its lowest 52% of atoms held and Si outermost. In rev-vdW-DF2 it had the lowest surface energy, by only 1 to 3%, of 24 endings of 6 low-index faces that aren't polar, each in its smallest cell, at chemical potentials midway between those of the film's equilibria with its two neighbouring solids. In rev-vdW-DF2's tests of this slab with Cl, CO and an adatom, a finer k-mesh than the energies' moved an energy of adsorption by up to 0.006 eV (0.5%), a wider cell (where the site was the same) by 0.01 eV (1.0%), and more held layers by 0.03 eV (2.5%), where the percentages are of those energies' mean size.", "method": "Plane-wave PAW DFT. rev-vdW-DF2 made the structures and vibrations, from starts that learned potentials proposed, and r²SCAN+rVV10, optB88-vdW and RPBE are single points on those structures. optB88-vdW is close kin to rev-vdW-DF2, so their agreement shows little, and RPBE has no dispersion, so it binds large fragments too weakly. A star marks what is adsorbed. Each fragment is alone in its cell on a clean face, where a film that grows is crowded and rough. Energies are electronic, with no zero-point energy unless they say so. The slab is Nb27Si60, with its lowest 45 atoms held, in a cell of 1.53 nm² by 25 Å, with a dipole correction. Its k-mesh is 2×2 shifted for structures and 3×3 shifted for energies, which are extrapolated from a Gaussian smearing of 0.2 eV. Each energy had a search for lower electronic states. rev-vdW-DF2's also tested for a magnet, and the other methods have spin only where it found one. Free molecules and solids were relaxed in rev-vdW-DF2 too, in cells and meshes of their own, and each method has one cutoff for them and the slab. Atoms count as bonded within 1.22 times the sum of their covalent radii plus 0.1 Å, and hollows of different stacking aren't told apart. Wavenumbers are with the slab held still, so by the reduced mass the stretch of a bond to one of its atoms is too low, by up to about half where that atom is much the lighter.", "search": "The learned potential PET-MAD relaxed 112 starts, which were made by docking it at random sites. It then tried 64 changes to the lowest. Another learned potential relaxed 144 more starts. DFT relaxed 5 of the proposed structures.", "known_errors": ["Against 9 binding energies of H, O and small molecules on Ru, Rh and Ir, derived from measurements, the mean absolute error was 0.33 eV (29% of the mean size) in rev-vdW-DF2, 0.49 (43%) in r²SCAN+rVV10, 0.33 (29%) in optB88-vdW and 0.29 (25%) in RPBE. In rev-vdW-DF2, all of them were too strong. RPBE's error is mostly that of NH₃ and two alkanes, which it binds too weakly or not at all. In rev-vdW-DF2, 7 differences between them of over 0.2 eV (0.61 on average) were 25% off, and 100% had the right sign. So rev-vdW-DF2 missed our pass mark (0.2 eV and 25%, with differences under 50% off and 85% right in sign). Trends between faces are barely tested. No measured case had a halogen, a precursor or a large ligand, or was on Mo or a compound.", "In all 26 whole reactions that were checked against tabulated enthalpies (of metal halides, carbonyls and RuO₄), all four methods put the way from the gaseous precursor to the film too far uphill, by a mean 1.6 to 1.9 eV a molecule (47% to 57% of the mean size). Their spread doesn't show this error, and how it's shared among the steps is unknown.", "A random 75 early fragments were searched again, about three times as hard and from another seed. In rev-vdW-DF2 that found a state over 0.1 eV lower (3% of a mean formation energy) in 6 of them, by at most 0.8 eV. The larger ones among them had had about 50 to 65 starts on PET-MAD, where later ones have 112."], "formation_energy_eV": {"reaction": "Nb(solid) + 2 CH4(g) + NH3(g) → Nb(N(CH3)2)* + 2.5 H2(g)", "rev-vdW-DF2": 0.66, "r²SCAN+rVV10": 0.68, "optB88-vdW": 0.64, "RPBE": 1.29, "range": "0.65 eV, 80% of their mean size (0.04 eV without RPBE)", "signs": "agree"}, "in_rev-vdW-DF2": {"bonded": "Nb to 2 Nb and 5 Si", "bonds_to_the_slab_Å": {"Nb1–Si(s)": [2.58, 2.6, 2.66, 2.67, 2.8], "Nb1–Nb(s)": [3.22, 3.25]}, "own_bonds_Å": {"Nb1–N6": 1.98, "C2–N6": 1.44, "Nb1–C7": 2.73, "N6–C7": 1.46}, "bader_charge_e": 0.75, "bader_charges_e": {"Nb1": 1.14, "C2": 0.36, "N6": -1.11, "C7": 0.3}, "work_function_eV": {"clean": 4.98, "with_it": 4.27}, "d_band_centre_of_the_bonded_atoms_when_clean_eV": 0.64, "largest_move_of_a_slab_atom_Å": 0.28, "wavenumbers_cm-1": "35 59 71 109 131 151 184 213 278 302 313 530 900 1039 1049 1099 1156 1236 1382 1391 1414 1426 1435 1462 2813 2883 2902 2925 2940 3013", "poses_and_their_eV_above_it_on_the_structures_mesh": [["Nb to 2 Nb and 5 Si", 0.0], ["Nb to 2 Nb and 5 Si; N to 1 Si", 0.15], ["Nb to 2 Nb and 6 Si", 0.26]], "structure_Å": "Nb1 0.00 0.00 0.95; C2 1.95 -0.80 3.40; H3 2.10 -0.14 4.28; H4 1.97 -1.85 3.77; H5 2.79 -0.66 2.71; N6 0.71 -0.51 2.74; C7 -0.49 -0.70 3.55; H8 -1.40 -0.48 2.96; H9 -0.58 -1.74 3.91; H10 -0.50 -0.01 4.42; Si(s) -0.26 0.16 -1.63; Nb(s) 0.52 2.70 -0.72; Nb(s) -2.67 -0.80 -0.71; Si(s) 1.59 -1.39 -0.66; Si(s) 2.29 0.96 -0.01; Si(s) -0.86 -2.49 -0.02; Si(s) -1.85 1.58 0.09"}, "run_times": ["a search for a fragment's poses with the learned potential PET-MAD (97 atoms): 598 s on 16 vCPUs (AMD EPYC).", "relaxations with a learned potential, and not DFT (97 atoms): 48 s on one shared H100.", "rev-vdW-DF2 relaxation of a slab, 6 runs (87 to 97 atoms): 33 to 936 s each on 16 vCPUs (AMD EPYC, Intel Xeon).", "rev-vdW-DF2 single point on a slab, with a search for lower electronic states, 3 runs (87 to 97 atoms): 16 to 268 s each on 16 vCPUs (AMD EPYC).", "r²SCAN+rVV10 single point on a slab, with a search for lower electronic states, 2 runs (87 to 97 atoms): 89 to 358 s each on 16 vCPUs (AMD EPYC, Intel Xeon).", "optB88-vdW single point on a slab, with a search for lower electronic states, 2 runs (87 to 97 atoms): 48 to 153 s each on 16 vCPUs (AMD EPYC, Intel Xeon).", "RPBE single point on a slab, with a search for lower electronic states, 2 runs (87 to 97 atoms): 24 to 44 s each on 16 vCPUs (AMD EPYC).", "rev-vdW-DF2 force constants of an adsorbate by finite differences in the DFT code, 2 runs (97 atoms): 396 to 482 s each on 16 vCPUs (AMD EPYC)."]}